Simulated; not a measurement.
{"formula": "Ni2SbTe", "space_group": "P-6m2", "property": "electric field gradients and quadrupole couplings", "method": {"name": "r²SCAN", "program": "our DFT code", "known_error": "In our tests on 74 crystals, 83 quadrupole couplings of various elements lay typically 10% from the measured ones, and within 25% four times in five, though small ones can be far off."}, "notes": ["The gradients are for atoms at rest. Vzz is the tensor's principal value of largest size. A coupling is the size of eQVzz/h, for the isotope's tabulated quadrupole moment Q (Stone, IAEA, INDC(NDS)-0833, 2021).", "Spin–orbit coupling is left out, which can move the gradients at and beside Sb and Te. In our tests it moved some heavy elements' by next to nothing, and Bi's in Bi₂Se₃ by over half.", "The gradient at Ni is less sure than the known error says. In our repeats of gradients over 0.3 × 10²¹ V/m² that passed our other checks, our DFT code's and VASP's sizes differed by over a quarter at 17 of 48 sites of Ni and 12 of 44 of Ir, against 4% of all others."], "caution": "Some of these results are doubtful; see the notes after them.", "values": {"sites": {"Ni": {"Vzz_1e21_V_per_m2": -2.29, "asymmetry": 0.0, "isotope": "61Ni", "quadrupole_coupling_size_MHz": 8.96, "highest_NQR_line_MHz": 4.48}, "Sb": {"Vzz_1e21_V_per_m2": 10.5, "asymmetry": 0.0, "Vzz_axis": "along c", "isotope": "121Sb", "quadrupole_coupling_size_MHz": 138, "highest_NQR_line_MHz": 41.4}, "Te": {"Vzz_1e21_V_per_m2": 3.52, "asymmetry": 0.0}}}, "structure": {"cell": {"a": 3.966, "c": 5.201}, "sites": [["Ni", "2g", 0, 0, 0.2464], ["Sb", "1c", "1/3", "2/3", 0], ["Te", "1f", "2/3", "1/3", 0.5]], "relaxed_in": "r²SCAN", "starting_structure": "a calculated one from the Materials Project"}, "ground_state": {"method": "r²SCAN", "program": "our DFT code", "energy_above_hull_meV_per_atom": 42, "magnetic_order": "none"}, "notes_on_the_results": {"notes": ["By Löwdin's projections, Sb's p orbital along the axis of Vzz holds 1.10 electrons, and the two across it 1.17 each on average. These counts move charge from anions to cations, so they compare only between sites with like neighbours, and to about 0.03 electron. In our tests an imbalance of under 0.2 electron followed the gradient poorly.", "At Ni and Te, a coarser mesh of k-points may change the gradient by up to a quarter, or by 0.04 × 10²¹ V/m² where it is small."]}, "run_times": {"this_property": ["Our DFT code, r²SCAN single point with electric field gradients (4 atoms, 17,248 k-points): 26 s on 16 vCPUs (Intel Xeon).", "Our DFT code, r²SCAN single point with electric field gradients (4 atoms, 7,056 k-points): 64 s on 4 vCPUs (Intel Xeon).", "Our DFT code, r²SCAN single point (4 atoms, 3,757 k-points): 21 s on 4 vCPUs (AMD EPYC).", "Together these used 13 vCPU-minutes."]}}